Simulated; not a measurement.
{"fragment": "CH3", "formula": "CH3", "covered_by": "(EtCp)*, 3 in the cell, or 1.9 a nm²", "abbreviations": {"EtCp": "ethylcyclopentadienyl, C7H9"}, "face": "Ir(111)", "about": "Part of a network of reactions for the thermal atomic layer deposition of Ir on itself. The slab was cut from the crystal at rev-vdW-DF2's lattice (a = 3.859 Å), and is 11.1 Å thick, with its lowest 67% of atoms held. In rev-vdW-DF2's tests of this slab with Cl, CO and an adatom, a finer k-mesh than the energies' moved an energy of adsorption by up to 0.02 eV (1.0%), a wider cell (where the site was the same) by 0.05 eV (2.3%), and more held layers by 0.06 eV (2.9%), where the percentages are of those energies' mean size.", "method": "Plane-wave PAW DFT in our DFT code. rev-vdW-DF2 made the structures and vibrations, from starts that learned potentials proposed, and r²SCAN+rVV10, optB88-vdW and RPBE are single points on those structures. optB88-vdW is close kin to rev-vdW-DF2, so their agreement shows little. RPBE has no dispersion, so it binds large fragments too weakly, to the slab and to each other. A star marks what is adsorbed. Energies are electronic, with no zero-point energy unless they say so. PET-MAD ran with D3 dispersion. The slab is Ir150, with its lowest 100 atoms held, in a cell of 1.61 nm² by 30 Å, with a dipole correction. Its k-mesh is 2×2 shifted for structures and 3×3 shifted for energies, which are extrapolated from a Gaussian smearing of 0.2 eV. Each energy had a search for lower electronic states. rev-vdW-DF2's also tested for a magnet, and the other methods have spin only where it found one. In a bond or a structure the slab's atoms are marked (s) and the layer's (l), and z is from the slab's highest atom under the layer alone. Atoms count as bonded within 1.22 times the sum of their covalent radii plus 0.1 Å, and hollows of different stacking aren't told apart. Wavenumbers are with the slab held still, so by the reduced mass the stretch of a bond to one of its atoms is too low, by up to about half where that atom is much the lighter. The layer is held still too, so the stretch of a heavy atom's bond to one of its light atoms can be several times too low. The layer's copies are spectators, and whatever the equation names is added to them. Every structure has that same count, which stay whole on the slab but are arranged anew, and its energy is taken against the layer alone, as its own search arranged it, which needn't be the lowest way. What is added can squeeze the spectators into the rest of a small cell, which can cost more than on a wide face at this coverage. Only a metal atom that is added, bare or in a complex, may bond to spectators, and not if one of its ligands is their like. Any other bond to one counts as another species, and so as another step. Whether such a layer would form, or last at a process's temperature, isn't tested here.", "the_layer_alone_in_rev-vdW-DF2": {"copies_by_their_bonds": {"C to 1 Ir (×5)": 3}}, "known_errors": ["Against 9 binding energies of H, O and small molecules on Ru, Rh and Ir, derived from measurements, the mean absolute error was 0.33 eV (29% of the mean size) in rev-vdW-DF2, 0.49 (43%) in r²SCAN+rVV10, 0.33 (29%) in optB88-vdW and 0.29 (25%) in RPBE. In rev-vdW-DF2, all of them were too strong. RPBE's error is mostly that of NH₃ and two alkanes, which it binds too weakly or not at all. In rev-vdW-DF2, 7 differences between them of over 0.2 eV (0.61 on average) were 25% off, and 100% had the right sign. So rev-vdW-DF2 missed our pass mark (0.2 eV and 25%, with differences under 50% off and 85% right in sign). Trends between faces are barely tested. No measured case had a halogen, a precursor or a large ligand, or was on Mo or a compound.", "That check is of clean faces. Among spectators only two values were checked, water's binding among O on Ru and CO's barrier to burning among O on Rh (with 0.44 of a layer, against the measured 0.5), and the mean absolute error was 0.18 eV (20% of the mean size) in rev-vdW-DF2, 0.33 (37%) in r²SCAN+rVV10, 0.18 (21%) in optB88-vdW and 0.27 (30%) in RPBE. These are too few for a pass.", "A lower arrangement may exist. A fragment that is no step's reactant has seldom had such a start.", "Of 161 random states and tops on covered faces, a search twice as long from another seed found one lower by over 0.1 eV for 29 (18%), by 1.12 eV at most, and only a higher one for 25. It found one for 1 of the 2 that had none.", "In 14 random cases with no spin in the narrower cells, VASP's r²SCAN+rVV10 gave the saddles' heights over their two ends within 0.008 eV of this program's on average (1.0% of their mean size), and 0.04 eV at worst."], "search": "The learned potential PET-MAD relaxed 56 starts, and then 32 changes to the lowest. Some were set aside, as a spectator broke up (2 starts); it bonded to a spectator (2 starts). Another learned potential relaxed the lowest again. DFT relaxed 4 of the proposed structures.", "reaction": "CH3(g) → CH3*", "its_energy_eV": {"covered": {"rev-vdW-DF2": -2.12, "r²SCAN+rVV10": -2.01, "optB88-vdW": -2.13, "RPBE": -1.83, "range": "0.30 eV, 15% of their mean size (0.12 eV without RPBE)", "signs": "agree"}, "clean": {"rev-vdW-DF2": -2.22, "r²SCAN+rVV10": -2.16, "optB88-vdW": -2.19, "RPBE": -1.69}}, "rise_from_the_clean_face_eV": {"rev-vdW-DF2": 0.1, "r²SCAN+rVV10": 0.15, "optB88-vdW": 0.06, "RPBE": -0.15, "range": "0.30 eV, 261% of their mean size (0.09 eV without RPBE)", "signs": "differ, but only by RPBE's"}, "in_rev-vdW-DF2": {"bonded": "C to 1 Ir", "bonded_on_the_clean_face": "C to 1 Ir", "bonds_to_the_slab_Å": {"C1–Ir(s)": [2.12]}, "own_bonds_Å": {"C1–H2": 1.1, "C1–H3": 1.1, "C1–H4": 1.1}, "bader_charge_e": -0.17, "bader_charges_e": {"C1": -0.14, "H2": -0.01, "H3": -0.01, "H4": -0.01}, "work_function_eV": {"the_layer_alone": 3.85, "with_it": 3.92}, "wavenumbers_cm-1": "64 120 130 484 748 752 1162 1387 1390 2910 2995 3001", "to_the_nearest_spectators_Å": ["H2–H(l) 2.91", "H4–H(l) 3.38", "H2–H(l) 3.40"], "structure_Å": "C1 0.00 0.00 2.04; H2 0.34 0.98 2.40; H3 -1.02 -0.20 2.41; H4 0.68 -0.78 2.41; Ir(s) 0.00 -0.01 -0.08; H(l) -1.50 3.24 2.61; H(l) 3.97 0.02 2.36; H(l) 0.88 4.33 2.62"}, "notes": ["Some of the clean face's values are from a cell of another width."], "run_times": ["a search for a fragment's layers with the learned potential PET-MAD (262 atoms): 4,219 s on 16 vCPUs (AMD EPYC).", "anneals by molecular dynamics, and relaxations with a learned potential, and not DFT (198 atoms): 129 s on one shared H100.", "relaxations with a learned potential, and not DFT, 2 runs (198 to 202 atoms): 2 s each on one shared H100.", "rev-vdW-DF2 relaxation of a slab in our DFT code, 8 runs (198 to 202 atoms): 288 to 555 s each on 16 vCPUs (AMD EPYC).", "a run of our DFT code that needed more memory, 2 runs (198 atoms): 354 to 375 s each on 16 vCPUs (AMD EPYC).", "rev-vdW-DF2 single point on a slab in our DFT code, with a search for lower electronic states, 3 runs (198 to 202 atoms): 757 to 1,095 s each on 32 vCPUs (AMD EPYC).", "a search for a fragment's poses with the learned potential PET-MAD (154 atoms): 278 s on 16 vCPUs (AMD EPYC).", "a search for a fragment's poses among spectators with the learned potential PET-MAD (202 atoms): 653 s on 16 vCPUs (AMD EPYC).", "r²SCAN+rVV10 single point on a slab in our DFT code, with a search for lower electronic states (198 atoms): 1,107 s on 16 vCPUs (AMD EPYC).", "optB88-vdW single point on a slab in our DFT code, with a search for lower electronic states (198 atoms): 340 s on 16 vCPUs (AMD EPYC).", "RPBE single point on a slab in our DFT code, with a search for lower electronic states (198 atoms): 311 s on 16 vCPUs (AMD EPYC).", "rev-vdW-DF2 single point on a slab in our DFT code, with a search for lower electronic states (198 atoms): 130 s on 16 vCPUs (AMD EPYC).", "rev-vdW-DF2 force constants of an adsorbate by finite differences in our DFT code (202 atoms): 1,819 s on 16 vCPUs (AMD EPYC).", "r²SCAN+rVV10 single point on a slab in our DFT code, with a search for lower electronic states (202 atoms): 549 s on 32 vCPUs (AMD EPYC).", "optB88-vdW single point on a slab in our DFT code, with a search for lower electronic states (202 atoms): 231 s on 32 vCPUs (AMD EPYC).", "RPBE single point on a slab in our DFT code, with a search for lower electronic states (202 atoms): 198 s on 32 vCPUs (AMD EPYC)."]}